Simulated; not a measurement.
{"series": "added X (1.1 per nm², or 1/12 for each (1×1) cell of the unreconstructed face), on bare Nb(110)", "what_changes": "the halogen X", "about": "These values are gathered from the members' own records, and the series may have further members that aren't given here. A pair of members is compared in the methods that have both. The methods disagree on it if two put it in opposite orders, each by more than any stated margin, and it's otherwise too close to tell if one is within that margin. Signs are counted likewise. A percentage is null where the mean size is within the margin. Agreement between methods doesn't show that they're right.", "quantities": [{"quantity": "the mean energy of 1/2 X₂(g) → X(surface), in eV", "methods_and_checks": ["r²SCAN+rVV10, on the lowest structures that a search on learned potentials and DFT's relaxations found. A mean or a change counts from the starting surface. RPBE and rev-vdW-DF2 are single points on the r²SCAN+rVV10 structures and lattice, and of those only rev-vdW-DF2 has dispersion. The cell keeps the untreated lattice, so a modified layer can be strained. Energies have no zero-point, thermal or spin–orbit terms, and none is a barrier. Against measurements, r²SCAN+rVV10 overbound atoms on metals by a mean 12% of their bonds (28% for halogens), where RPBE erred by 5%, and its shifts of levels were off by 38%. Both missed our marks."], "members": [{"member": "F", "note": "The added atoms lie on the surface, and break none of its back bonds.", "r²SCAN+rVV10": -5.07, "RPBE": -4.32, "rev-vdW-DF2": -4.7}, {"member": "Br", "note": "The added atoms lie on the surface, and break none of its back bonds.", "r²SCAN+rVV10": -3.55, "RPBE": -2.73, "rev-vdW-DF2": -3.19}, {"member": "I", "note": "The added atoms lie on the surface, and break none of its back bonds.", "r²SCAN+rVV10": -3.26, "RPBE": -2.44, "rev-vdW-DF2": -2.93}], "agreement": {"margin": 0.03, "all methods": {"on_each_member's_sign": {"agree": 3, "disagree": 0}, "on_each_pair's_order": {"agree": 3, "disagree": 0}}, "RPBE against r²SCAN+rVV10": {"on_each_member's_sign": {"agree": 3, "disagree": 0}, "on_each_pair's_order": {"agree": 3, "disagree": 0}, "mean_difference": 0.797, "mean_absolute_difference_as_percent_of_the_mean_size": 20.1, "mean_absolute_difference_in_changes_between_members_as_percent_of_their_mean_size": 3.9}, "rev-vdW-DF2 against r²SCAN+rVV10": {"on_each_member's_sign": {"agree": 3, "disagree": 0}, "on_each_pair's_order": {"agree": 3, "disagree": 0}, "mean_difference": 0.353, "mean_absolute_difference_as_percent_of_the_mean_size": 8.9, "mean_absolute_difference_in_changes_between_members_as_percent_of_their_mean_size": 2.2}}}, {"quantity": "the change of the work function, in eV", "methods_and_checks": ["r²SCAN+rVV10, on the lowest structures that a search on learned potentials and DFT's relaxations found. A mean or a change counts from the starting surface. RPBE and rev-vdW-DF2 are single points on the r²SCAN+rVV10 structures and lattice, and of those only rev-vdW-DF2 has dispersion. The cell keeps the untreated lattice, so a modified layer can be strained. Energies have no zero-point, thermal or spin–orbit terms, and none is a barrier. Against measurements, r²SCAN+rVV10 overbound atoms on metals by a mean 12% of their bonds (28% for halogens), where RPBE erred by 5%, and its shifts of levels were off by 38%. Both missed our marks."], "members": [{"member": "F", "r²SCAN+rVV10": -0.07, "RPBE": -0.06, "rev-vdW-DF2": -0.05}, {"member": "Br", "r²SCAN+rVV10": -0.17, "RPBE": -0.14, "rev-vdW-DF2": -0.15}, {"member": "I", "r²SCAN+rVV10": -0.27, "RPBE": -0.24, "rev-vdW-DF2": -0.25}], "agreement": {"margin": 0.03, "all methods": {"on_each_member's_sign": {"agree": 3, "disagree": 0}, "on_each_pair's_order": {"agree": 3, "disagree": 0}}, "RPBE against r²SCAN+rVV10": {"on_each_member's_sign": {"agree": 3, "disagree": 0}, "on_each_pair's_order": {"agree": 3, "disagree": 0}, "mean_difference": 0.0233, "mean_absolute_difference_as_percent_of_the_mean_size": 13.7, "mean_absolute_difference_in_changes_between_members_as_percent_of_their_mean_size": 10.0}, "rev-vdW-DF2 against r²SCAN+rVV10": {"on_each_member's_sign": {"agree": 3, "disagree": 0}, "on_each_pair's_order": {"agree": 3, "disagree": 0}, "mean_difference": 0.02, "mean_absolute_difference_as_percent_of_the_mean_size": 11.8, "mean_absolute_difference_in_changes_between_members_as_percent_of_their_mean_size": 0.0}}}, {"quantity": "the energy to take off Nb(g), in eV", "methods_and_checks": ["r²SCAN+rVV10. Each value is one local removal from the lowest structure that a search found, with ligands from within 5 Å. What stays behind was only relaxed, so a value is an upper bound, and can jump by several eV between members with the atom that was within reach and how well its hole heals. All the methods share those structures, so their agreement doesn't make such a jump a trend in etching. None has been checked against a measurement. RPBE and rev-vdW-DF2 are single points on the r²SCAN+rVV10 structures and lattice, and of those only rev-vdW-DF2 has dispersion. The cell keeps the untreated lattice, so a modified layer can be strained. Energies have no zero-point, thermal or spin–orbit terms, and none is a barrier."], "members": [{"member": "F", "note": "Bonds cut: 6 Nb–Nb and 1 Nb–F.", "r²SCAN+rVV10": 7.83, "RPBE": 7.31, "rev-vdW-DF2": 8.39}, {"member": "Br", "note": "Bonds cut: 6 Nb–Nb and 1 Nb–Br.", "r²SCAN+rVV10": 8.01, "RPBE": 7.45, "rev-vdW-DF2": 8.54}, {"member": "I", "note": "Bonds cut: 6 Nb–Nb and 1 Nb–I.", "r²SCAN+rVV10": 8.09, "RPBE": 7.53, "rev-vdW-DF2": 8.62}], "agreement": {"margin": 0.03, "all methods": {"on_each_member's_sign": {"agree": 3, "disagree": 0}, "on_each_pair's_order": {"agree": 3, "disagree": 0}}, "RPBE against r²SCAN+rVV10": {"on_each_member's_sign": {"agree": 3, "disagree": 0}, "on_each_pair's_order": {"agree": 3, "disagree": 0}, "mean_difference": -0.547, "mean_absolute_difference_as_percent_of_the_mean_size": 6.9, "mean_absolute_difference_in_changes_between_members_as_percent_of_their_mean_size": 15.4}, "rev-vdW-DF2 against r²SCAN+rVV10": {"on_each_member's_sign": {"agree": 3, "disagree": 0}, "on_each_pair's_order": {"agree": 3, "disagree": 0}, "mean_difference": 0.54, "mean_absolute_difference_as_percent_of_the_mean_size": 6.8, "mean_absolute_difference_in_changes_between_members_as_percent_of_their_mean_size": 11.5}}}]}